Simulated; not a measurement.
{"formula": "V4FeRu3", "space_group": "Pmmm", "property": "Mössbauer parameters", "of": {"nucleus": "99Ru"}, "method": {"name": "r²SCAN", "program": "dft", "known_error": "In our tests its isomer shifts missed 11 measured ones by 0.06 mm/s on average, of a range of 1.9."}, "notes": ["The parameters are for atoms at rest. Velocities are for the γ ray of 89.4 keV. The coupling is eQVzz, for the excited level's tabulated quadrupole moment Q of +231 mb (Stone, IAEA, INDC(NDS)-0833, 2021). A site's number counts its element's sites in the structure's order.", "The hyperfine field rests on the calculated magnetic order, leaves out its orbital and dipolar parts, which can be as large, and isn't given as a value. In our tests on two oxides, with parallel spins, it was 0.9 and 2.9 times the measured one.", "The isomer shift is against Ru metal, from the density at the nucleus by a straight line that is fitted to the measured shifts of 11 sites. Four of those are complex ions, which we calculated in salts of our own choice. We haven't compared this nucleus's calculated couplings with measured ones.", "The gradients are those of the magnetic state, whose order, uneven filling of the orbitals or slight distortion can give a site a gradient or an asymmetry that the structure's symmetry forbids.", "The remaining notes are on the crystal's structure and ground state.", "r²SCAN puts the magnetic metals Cr, Fe and Co too low in energy beside many of their compounds, so one that has been made can seem unstable, most of all where that element is among its competing phases.", "r²SCAN can give a metal moments that are too large, or that the real one lacks, and can choose the wrong order."], "structure": {"cell": {"a": 2.972, "b": 4.218, "c": 8.399}, "sites": [["V", "1a", 0, 0, 0], ["V", "1c", 0, 0, 0.5], ["V", "2r", 0, 0.5, 0.2416], ["Fe", "1f", 0.5, 0.5, 0], ["Ru", "1h", 0.5, 0.5, 0.5], ["Ru", "2s", 0.5, 0, 0.2487]], "relaxed_in": "r²SCAN", "starting_structure": "a calculated one from the Alexandria database"}, "values": {"sites": {"Ru1": {"isomer_shift_mm_per_s": 0.06, "quadrupole_coupling_mm_per_s": -0.08, "Vzz_1e21_V_per_m2": -1.09, "asymmetry": 0.1, "Vzz_axis": "along a", "contact_hyperfine_field_T": null}, "Ru2": {"isomer_shift_mm_per_s": 0.17, "quadrupole_coupling_mm_per_s": 0.1, "Vzz_1e21_V_per_m2": 1.35, "asymmetry": 0.18, "Vzz_axis": "along a", "contact_hyperfine_field_T": null}}, "mean_isomer_shift_mm_per_s": 0.14}, "ground_state": {"method": "r²SCAN", "program": "dft", "energy_above_hull_meV_per_atom": 57, "magnetic_order": "ferrimagnetic"}, "notes_on_the_results": {"notes": ["At Ru1 the calculation gives a contact hyperfine field of +2.0 T, counted as positive along the crystal's net spin moment.", "At Ru2 the calculation gives a contact hyperfine field of +6.2 T, counted as positive along the crystal's net spin moment.", "By Löwdin's projections, Ru1's d orbitals hold 7.36 electrons, and dxy + dx²−y² − (dxz + dyz)/2 − dz² is −0.01, with z along the axis of Vzz; Ru2's d orbitals hold 7.35 electrons, and dxy + dx²−y² − (dxz + dyz)/2 − dz² is +0.01, with z along the axis of Vzz. These counts move charge from anions to cations, so they compare only between sites with like neighbours, and to about 0.03 electron. A positive imbalance makes Vzz more positive, but uneven p orbitals, which aren't counted, often outweigh it."]}, "run_times": {"this_property": ["r²SCAN single point with electric field gradients, 2 runs (8 atoms, spin-polarised): 67 s (1,760 k-points) and 2.4 min (3,640 k-points) on 16 vCPUs (AMD EPYC).", "r²SCAN single point (8 atoms, 1,008 k-points, spin-polarised): 60 s on 16 vCPUs (AMD EPYC).", "Together these used 73 vCPU-minutes."]}}